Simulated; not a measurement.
{"formula": "GaCrGeO6", "space_group": "P4_2nm", "property": "phonon spectrum", "method": {"name": "harmonic phonons by finite displacements in r²SCAN+U", "program": "The DFT code for the forces and phonopy 4.13 for the interpolation, with our own scripts for the force constants and sums", "known_error": "In our tests on crystals that r²SCAN makes magnetic metals, the highest optical frequency at Γ, without any longitudinal shift, was typically 4% from the measured one and at worst 19% (12 crystals), but it gave a stable ferromagnet (hcp Co) a large imaginary mode in two programs."}, "notes": ["The force constants are from frozen waves at 6 distinct wavevectors, on a superlattice that is at least 8 Å across.", "The electrons are smeared by 0.15 eV, which weakens any anomaly that comes from the Fermi surface.", "On a superlattice under 10 Å across the displacements may be off by 5% or more, since it has few of the long waves on which they rest.", "The sums over the modes are given whether or not the crystal survives to each temperature, and leave out anharmonicity, thermal expansion, the electrons' part and the spins' part.", "The k-points can move a metal's low modes far: in our tests a denser mesh raised one by half in one metal, and made a large imaginary one real in another.", "The spectrum is that of this magnetic state, and weak moments that the real metal lacks could hide an instability.", "An instability that the Fermi surface causes between the calculated wavevectors could be missed, as could a weak one to a uniform strain.", "The Debye temperature is that of a Debye spectrum with the same mean frequency, and can lie far from the usual one, which rests on the sound waves.", "The dispersion's lines are in the reciprocal axes of the conventional cell, and run from Γ up to the wave that doubles the primitive cell. A point with * is interpolated, which is least sure for the lowest branches, and can make a real mode imaginary. On a superlattice under 10 Å across, a low mode with * can be off by half or more, as one was in our test of HfVGe.", "The remaining notes are on the crystal's structure and ground state.", "r²SCAN+U can choose the wrong magnetic order, or give one to a crystal that really has none."], "caution": "Some of these results are doubtful; see the notes after them.", "structure": {"cell": {"a": 4.425, "c": 8.733}, "sites": [["Ga", "2a", 0, 0, 0], ["Cr", "2a", 0, 0, 0.3337], ["Ge", "2a", 0, 0, 0.667], ["O", "4c", 0.1889, 0.1889, 0.4978], ["O", "4c", 0.1996, 0.1996, 0.1717], ["O", "4c", 0.2031, 0.2031, 0.8274]], "relaxed_in": "r²SCAN+U (U = 1 eV on Cr)", "starting_structure": "a calculated one from the Alexandria database"}, "values": {"has_imaginary_modes": false, "highest_frequency_cm-1": 797, "optical_frequencies_at_gamma_cm-1": [106, 106, 148, 148, 149, 183, 203, 203, 233, 233, 250, 281, 286, 296, 316, 316, 325, 325, 335, 342, 342, 374, 381, 381, 399, 411, 445, 474, 474, 478, 503, 503, 510, 510, 535, 555, 555, 564, 576, 589, 600, 605, 609, 609, 621, 621, 649, 717, 744, 758, 791], "frequencies_at_zone_boundary_cm-1": {"M": [64, 64, 135, 135, 148, 148, 148, 148, 234, 234, 236, 236, 294, 294, 306, 306, 309, 309, 311, 311, 332, 332, 364, 364, 372, 372, 372, 372, 417, 417, 454, 454, 467, 467, 487, 487, 505, 505, 544, 544, 559, 559, 573, 573, 607, 607, 641, 641, 727, 727, 749, 749, 768, 768], "A": [67, 67, 120, 120, 164, 164, 214, 217, 228, 228, 228, 239, 265, 265, 270, 270, 295, 295, 308, 315, 332, 332, 369, 374, 386, 386, 387, 391, 408, 408, 458, 458, 470, 477, 496, 499, 499, 500, 532, 532, 542, 559, 592, 592, 603, 603, 640, 640, 726, 727, 745, 748, 768, 772], "Z": [76, 76, 85, 85, 170, 170, 172, 172, 175, 175, 184, 184, 225, 225, 238, 238, 312, 312, 340, 340, 350, 350, 355, 355, 373, 373, 382, 382, 467, 467, 474, 474, 491, 491, 506, 506, 510, 510, 561, 561, 569, 569, 593, 593, 611, 611, 618, 618, 635, 635, 720, 720, 779, 779], "X": [136, 136, 166, 166, 168, 168, 190, 190, 196, 196, 214, 214, 257, 257, 277, 277, 293, 293, 309, 309, 339, 339, 364, 364, 375, 375, 385, 385, 434, 434, 437, 437, 472, 472, 510, 510, 512, 512, 538, 538, 553, 553, 585, 585, 627, 627, 663, 663, 711, 711, 741, 741, 768, 768], "R": [142, 142, 166, 166, 173, 173, 183, 183, 205, 205, 228, 228, 264, 264, 268, 268, 291, 291, 308, 308, 319, 319, 335, 335, 373, 373, 407, 407, 434, 434, 450, 450, 473, 473, 492, 492, 510, 510, 538, 538, 554, 554, 607, 607, 622, 622, 657, 657, 706, 706, 750, 750, 763, 763]}, "dispersion_cm-1": {"(ζ, 0, 0)": {"ζ = 0": [0, 0, 0, 106, 106, 148, 148, 149, 183, 203, 203, 233, 233, 250, 281, 286, 296, 316, 316, 325, 325, 335, 342, 342, 374, 381, 381, 399, 411, 445, 474, 474, 478, 503, 503, 510, 510, 535, 555, 555, 564, 576, 589, 600, 605, 609, 609, 621, 621, 649, 717, 744, 758, 791], "ζ = 1/4*": [82, 112, 119, 146, 149, 151, 157, 171, 191, 211, 219, 238, 247, 252, 271, 281, 284, 308, 321, 327, 331, 339, 360, 361, 371, 372, 377, 388, 413, 434, 461, 462, 482, 486, 491, 511, 514, 529, 538, 551, 554, 565, 574, 576, 605, 622, 637, 657, 679, 680, 718, 741, 760, 797], "ζ = 1/2": [136, 136, 166, 166, 168, 168, 190, 190, 196, 196, 214, 214, 257, 257, 277, 277, 293, 293, 309, 309, 339, 339, 364, 364, 375, 375, 385, 385, 434, 434, 437, 437, 472, 472, 510, 510, 512, 512, 538, 538, 553, 553, 585, 585, 627, 627, 663, 663, 711, 711, 741, 741, 768, 768]}, "(ζ, ζ, 0)": {"ζ = 0": [0, 0, 0, 106, 106, 148, 148, 149, 183, 203, 203, 233, 233, 250, 281, 286, 296, 316, 316, 325, 325, 335, 342, 342, 374, 381, 381, 399, 411, 445, 474, 474, 478, 503, 503, 510, 510, 535, 555, 555, 564, 576, 589, 600, 605, 609, 609, 621, 621, 649, 717, 744, 758, 791], "ζ = 1/4*": [80, 108, 133, 144, 157, 162, 172, 186, 203, 216, 223, 235, 251, 253, 278, 282, 298, 311, 316, 325, 332, 343, 355, 362, 363, 375, 380, 397, 408, 421, 453, 464, 478, 484, 489, 498, 499, 532, 543, 546, 564, 570, 573, 597, 603, 605, 634, 658, 672, 706, 735, 747, 764, 792], "ζ = 1/2": [64, 64, 135, 135, 148, 148, 148, 148, 234, 234, 236, 236, 294, 294, 306, 306, 309, 309, 311, 311, 332, 332, 364, 364, 372, 372, 372, 372, 417, 417, 454, 454, 467, 467, 487, 487, 505, 505, 544, 544, 559, 559, 573, 573, 607, 607, 641, 641, 727, 727, 749, 749, 768, 768]}, "(0, 0, ζ)": {"ζ = 0": [0, 0, 0, 106, 106, 148, 148, 149, 183, 203, 203, 233, 233, 250, 281, 286, 296, 316, 316, 325, 325, 335, 342, 342, 374, 381, 381, 399, 411, 445, 474, 474, 478, 503, 503, 510, 510, 535, 555, 555, 564, 576, 589, 600, 605, 609, 609, 621, 621, 649, 717, 744, 758, 791], "ζ = 1/4*": [45, 45, 88, 101, 101, 154, 154, 159, 195, 195, 199, 220, 228, 228, 243, 278, 311, 314, 314, 332, 332, 347, 347, 361, 378, 378, 382, 383, 447, 454, 474, 474, 475, 498, 498, 509, 509, 531, 558, 558, 566, 573, 590, 598, 610, 610, 614, 620, 620, 648, 716, 733, 767, 788], "ζ = 1/2": [76, 76, 85, 85, 170, 170, 172, 172, 175, 175, 184, 184, 225, 225, 238, 238, 312, 312, 340, 340, 350, 350, 355, 355, 373, 373, 382, 382, 467, 467, 474, 474, 491, 491, 506, 506, 510, 510, 561, 561, 569, 569, 593, 593, 611, 611, 618, 618, 635, 635, 720, 720, 779, 779]}}, "density_of_states": {"bin_width_cm-1": 40, "percent_of_modes": [0, 1, 2, 6, 7, 7, 5, 8, 8, 7, 5, 6, 8, 6, 6, 6, 3, 2, 4, 4]}, "mean_frequency_cm-1": 413, "mean_frequency_by_element_cm-1": {"Ga": 224, "Cr": 327, "Ge": 252, "O": 485}, "debye_temperature_of_the_mean_frequency_K": 792, "widest_gap_cm-1": 0, "zero_point_energy_meV_per_atom": 76.7, "vibrational_free_energy_meV_per_atom": {"50 K": 77, "100 K": 76, "200 K": 70, "298 K": 58, "600 K": -14, "1000 K": -163}, "vibrational_entropy_J_per_K_mol_atoms": {"50 K": 0.4, "100 K": 2.6, "200 K": 8.9, "298 K": 15.1, "600 K": 29.5, "1000 K": 41.5}, "isochoric_heat_capacity_J_per_K_mol_atoms": {"50 K": 1.3, "100 K": 5.4, "200 K": 13.2, "298 K": 17.8, "600 K": 22.7, "1000 K": 24.1}, "isochoric_specific_heat_at_298_K_J_per_g_K": 0.552, "mean_on_site_force_constant_N_per_m": {"Ga": 252, "Cr": 396, "Ge": 339, "O": 248}, "rms_displacement_along_one_axis_at_298_K_Å": {"Ga": 0.062, "Cr": 0.058, "Ge": 0.057, "O": 0.066}, "rms_displacement_along_one_axis_at_0_K_Å": {"Ga": 0.036, "Cr": 0.036, "Ge": 0.034, "O": 0.051}, "rms_displacement_by_axis_at_298_K_Å": {"Ga": {"c": 0.054, "perpendicular to c": 0.065}, "Cr": {"c": 0.05, "perpendicular to c": 0.062}, "Ge": {"c": 0.052, "perpendicular to c": 0.06}, "O": {"c": 0.06, "perpendicular to c": 0.068}}}, "ground_state": {"method": "r²SCAN+U", "program": "dft", "energy_above_hull_meV_per_atom": 91, "magnetic_order": "ferromagnetic", "kind_of_order_is_decided_in_this_method": false}, "notes_on_the_results": {"notes": ["The zone's boundary is listed only where a wave doubles the cell. The softest mode there has 35% of its kinetic energy on Ga, 30% on Ge and 29% on Cr, and moves the atoms mostly perpendicular to c.", "The spectrum has no gap wider than 6 cm⁻¹.", "It's calculated as a metal, without LO–TO splitting, so if the real crystal has a gap, the top of each band of modes may be too low.", "The forces are those of its calculated ferromagnetic order at 0 K.", "The remaining notes are on the crystal's structure and ground state.", "The magnetic order is undecided, since the lowest states are too close to rank with confidence.", "The crystal comes out as a metal with its U, which suits insulators: a U favours moments, and an order of charges or orbitals that would open a gap can be missed."]}, "run_times": {"this_property": ["r²SCAN+U single point, 74 runs (spin-polarised): from 23 s (18 atoms, 288 k-points) to 2.4 min (36 atoms, 144 k-points) on 16 vCPUs (AMD EPYC), summing to 1.8 h.", "phonopy, phonon spectrum and thermal properties from given force constants (18 atoms): 2 s on 4 vCPUs (AMD EPYC).", "phonopy, phonon density of states from given force constants (18 atoms): 3 s on 4 vCPUs (AMD EPYC).", "phonopy, phonon dispersion from given force constants (18 atoms): 1 s on 4 vCPUs (AMD EPYC).", "Together these used 30 vCPU-hours."]}}